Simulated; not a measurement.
{"formula": "Pd7Se4", "space_group": "P2_12_12", "property": "surface energy and work function", "of": {"face": "(0 1 0)", "terminations": ["Pd, with PdSe2 at 0.86 Å beneath it as cut", "Pd, with PdSe at 0.93 Å beneath it as cut"]}, "method": {"name": "r²SCAN on a slab", "program": "dft", "known_error": "In our r²SCAN tests, work functions were 0.2 eV too low on average and up to 0.7 (37 faces of 16 crystals), and five elements' mean surface energies within 21% of measurement; compounds' are untested."}, "notes": ["The surface stress is rough: in our test on one face of a metal, it went from 0.8 to 1.9 N/m with the mesh and the thickness.", "The cut breaks 13.4 Pd–Pd (2.79 to 2.97 Å) and 13.4 Pd–Se (2.43 to 2.90 Å) bonds per nm², for the two new faces together.", "The slab's two sides differ, so its energy and stress are their means, and any pair of numbers is in the order of the terminations.", "The slab is bare and stoichiometric. A learned potential (PET-OMat) chose its cut and starting positions, from which r²SCAN relaxed it, with its middle held. A reconstruction may have been missed, and no other thickness was tried."], "caution": "Some of these results are doubtful; see the notes after them.", "values": {"mean_surface_energy_J_per_m2": 0.93, "work_function_eV": [5.21, 4.87], "mean_tensile_surface_stress_averaged_over_directions_N_per_m": 1.3, "outer_atoms_move_out_from_slab_middle_A": [{"Pd": -1.45}, {"Pd": -0.37}]}, "structure": {"cell": {"a": 7.038, "b": 10.36, "c": 5.3}, "sites": [["Pd", "2a", 0, 0, 0.177], ["Pd", "4c", 0.0865, 0.2263, 0.4935], ["Pd", "4c", 0.1259, 0.6328, 0.8378], ["Pd", "4c", 0.1888, 0.4172, 0.1482], ["Se", "2a", 0, 0, 0.6717], ["Se", "2b", 0, 0.5, 0.4999], ["Se", "4c", 0.1746, 0.7803, 0.1843]], "relaxed_in": "r²SCAN", "starting_structure": "a calculated one from the Materials Project", "slab": {"atoms": 44, "thickness_A": 20.7, "surface_cell": {"a": 5.3, "b": 7.04, "gamma": 90.0}}}, "ground_state": {"method": "r²SCAN", "program": "dft", "energy_above_hull_meV_per_atom": 0, "magnetic_order": "none"}, "notes_on_the_results": {"notes": ["Relaxing forms new Pd–Se bonds of 2.50 Å in place of severed ones.", "It moves Pd atoms by up to 1.9 Å, so the values are of a face that has rearranged, and may no longer end as it was cut.", "Another cut of this face, which the learned potential puts about as low or lower, wasn't calculated to the end or failed a check."]}, "run_times": {"this_property": ["The learned potential PET-OMat, first guess at the structure, which DFT may not use (22 atoms): 9 s on 4 vCPUs (AMD EPYC).", "The learned potential PET-OMat, screening and relaxations of candidate slabs, 4 runs (at most 112 atoms): from 79 s (1 face) to 5.2 min (13 faces) on 16 vCPUs, summing to 13 min.", "r²SCAN relaxation in a fixed cell, 4 runs (cell with vacuum): from 2.8 min (44 atoms, 28 k-points, 7 steps) to 7.5 min (88 atoms, 24 k-points, 6 steps) on 16 vCPUs (AMD EPYC), summing to 23 min.", "r²SCAN single point, 8 runs: from 91 s (22 atoms, 660 k-points) to 11 min (88 atoms, 48 k-points, cell with vacuum) on 16 vCPUs (AMD EPYC), summing to 29 min.", "Together these used 17 vCPU-hours.", "These runs were for 4 cuts of its faces together."]}}